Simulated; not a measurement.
{"formula": "BaSr2Y6O12", "space_group": "P-6", "property": "lattice thermal conductivity", "of": {"temperature_K": 300}, "method": {"name": "the phonons' Boltzmann equation with three-phonon, four-phonon and isotope scattering, and wave-like tunnelling between branches, on forces from r²SCAN", "program": "The DFT code, phono3py 4.13 and FourPhonon 1.3, with our own scripts for the force constants", "known_error": "In our test of r²SCAN near 300 K on 44 crystals that are bonded in three dimensions, it lay typically 13% above single crystals' measured values and 50% above polycrystals', and one in ten was off by a factor of 2."}, "notes": ["The crystal is taken as perfectly ordered, and any mixing of its elements on one kind of site, as in a solid solution, would usually lower the conductivity, and greatly if their masses differ widely.", "The conductivity is a mean over directions, for the perfect lattice as it is at 0 K, whether or not that survives to this temperature.", "The force constants were fitted to the forces in 68 randomly displaced supercells, with Born charges found by perturbation theory with r²SCAN.", "The strongest bonds set the cubic forces' share, which says little of a loosely held atom.", "The carriers' medians are weighted by the heat that each mode carries, and that of the free path needn't be the product of the other two. These medians follow whichever modes still carry the heat, so more scattering can raise them.", "Branches are counted from the lowest at each wavevector.", "The phonons' mesh has 325 wavevectors, and a listed mode's share of the heat is that of all its equivalent wavevectors together. The modes nearest Γ also stand for the longer waves that the mesh misses, so their shares, and those of the lowest frequencies, depend on the mesh.", "Tunnelling between branches is in the conductivity, and is left out of the shares of the heat and of the medians.", "Wavevectors q are in the reciprocal axes of the conventional cell.", "The remaining notes are on the crystal's structure and ground state.", "The gap in r²SCAN is typically 20 to 30% too narrow, by our tests."], "caution": "Some of these results are doubtful; see the notes after them.", "structure": {"cell": {"a": 10.29, "c": 3.437}, "sites": [["Ba", "1a", 0, 0, 0], ["Sr", "1c", "1/3", "2/3", 0], ["Sr", "1f", "2/3", "1/3", 0.5], ["Y", "3j", 0.3481, 0.0016, 0], ["Y", "3k", 0.0022, 0.6552, 0.5], ["O", "3j", 0.1153, 0.806, 0], ["O", "3j", 0.5219, 0.3932, 0], ["O", "3k", 0.1232, 0.5197, 0.5], ["O", "3k", 0.2798, 0.1011, 0.5]], "relaxed_in": "r²SCAN", "starting_structure": "a calculated one from the Materials Project"}, "values": {"conductivity_W_per_m_K": 3.0, "conductivity_by_axis_W_per_m_K": null, "isotopically_pure_conductivity_W_per_m_K": 3.0, "conductivity_in_100_nm_grains_W_per_m_K": 2.4, "frequency_below_which_heat_is_carried_in_100_nm_grains_cm-1": {"50%": 93, "90%": 230}, "percent_of_heat_by_the_lowest_three_branches_in_100_nm_grains": 31, "lattice_thermal_diffusivity_mm2_per_s": 1.3, "isochoric_heat_capacity_MJ_per_m3_K": 2.32, "heat_carriers": {"median_free_path_nm": 8.7, "median_speed_km_per_s": 2.7, "median_lifetime_ps": 3.6, "percent_of_heat_capacity_that_carries_half_the_heat": 1.2}, "frequency_below_which_heat_is_carried_cm-1": {"50%": 68, "90%": 207}, "percent_of_heat_by_frequency_cm-1": {"0 to 50": 41, "50 to 100": 20, "100 to 150": 18, "150 to 200": 10, "200 to 250": 6, "250 to 300": 2, "over 300": 4}, "percent_of_heat_by_branch": {"1": 17, "2": 18, "3": 6, "4": 13, "5": 3, "6": 2, "7 to 63": 41}, "modes_that_carry_the_most_heat": [{"branch": 1, "at": "q = (1/5, 0, 0)", "equivalent_wavevectors": 6, "frequency_cm-1": 24, "speed_km_per_s": 3.2, "lifetime_ps": 43, "percent_of_heat": 7.7}, {"branch": 2, "at": "q = (1/5, 0, 1/13)", "equivalent_wavevectors": 12, "frequency_cm-1": 37, "speed_km_per_s": 3.3, "lifetime_ps": 21, "percent_of_heat": 7.2}, {"branch": 4, "at": "q = (1/5, 0, 0)", "equivalent_wavevectors": 6, "frequency_cm-1": 43, "speed_km_per_s": 5.4, "lifetime_ps": 11, "percent_of_heat": 5.8}, {"branch": 1, "at": "q = (1/5, 0, 1/13)", "equivalent_wavevectors": 12, "frequency_cm-1": 34, "speed_km_per_s": 3.0, "lifetime_ps": 18, "percent_of_heat": 5.3}, {"branch": 2, "at": "q = (1/5, 0, 0)", "equivalent_wavevectors": 6, "frequency_cm-1": 25, "speed_km_per_s": 2.9, "lifetime_ps": 33, "percent_of_heat": 4.8}, {"branch": 4, "at": "q = (1/5, 0, 1/13)", "equivalent_wavevectors": 12, "frequency_cm-1": 68, "speed_km_per_s": 4.9, "lifetime_ps": 5.8, "percent_of_heat": 4.3}, {"branch": 1, "at": "q = (0, 0, 1/13)", "equivalent_wavevectors": 2, "frequency_cm-1": 25, "speed_km_per_s": 3.2, "lifetime_ps": 30, "percent_of_heat": 2.1}, {"branch": 2, "at": "q = (0, 0, 1/13)", "equivalent_wavevectors": 2, "frequency_cm-1": 25, "speed_km_per_s": 3.2, "lifetime_ps": 30, "percent_of_heat": 2.1}], "heat_capacity_weighted_anharmonic_linewidth_percent_of_frequency": 3.5, "cubic_forces_at_classical_thermal_displacements_percent_of_harmonic": 16, "four_phonon_percent_of_heat_carrying_phonons_scattering": 8, "tunnelling_percent_of_conductivity": 19}, "ground_state": {"method": "r²SCAN", "program": "dft", "energy_above_hull_meV_per_atom": 16, "magnetic_order": "none"}, "notes_on_the_results": {"notes": ["The values by direction aren't settled, since the mesh of phonons is too coarse for them.", "The conductivity would be 8% higher without four-phonon scattering, and 1% lower in the relaxation-time approximation.", "Our own correction for the longest sound waves, which phono3py's mesh samples poorly, gives 12% of the conductivity.", "The grains' walls are taken to scatter every phonon. The conductivity in grains includes 0.57 W/(m K) of tunnelling, which was calculated again with the walls' scattering added to the modes' widths.", "Tunnelling isn't calculated again for the mean values without four-phonon scattering and with one isotope of each element, but is held at 0.57 W/(m K).", "By the fitted force constants, the lowest optical mode at Γ is 40 cm⁻¹, moving the atoms mostly along c, with 86% of its kinetic energy on Ba; and the lowest mode of the waves that double the cell, at M, is 36 cm⁻¹, moving the atoms mostly along c, with 98% of its kinetic energy on Ba. Under 40 cm⁻¹ the fit can be off by tens of cm⁻¹, and can hide a weak instability. A mode can be low because its atoms are heavy, so these shares needn't show which atom is held most loosely.", "A separate calculation of its harmonic spectrum, by frozen waves, found no imaginary mode at its own wavevectors."]}, "run_times": {"this_property": ["Drawing of randomly displaced supercells: 2 s on 4 vCPUs (Intel Xeon).", "r²SCAN single point, 70 runs: from 10 s (63 atoms, 2×2×2 k-mesh) to 30 s (105 atoms, 2×2×2 k-mesh) on 16 vCPUs (AMD EPYC), summing to 16 min.", "r²SCAN single point, 2 runs (63 atoms, 4 k-points): 19 s each on 4 vCPUs (AMD EPYC).", "r²SCAN DFPT permittivity and Born charges with their ground state (21 atoms, 63 k-points, further k-points of its own for the field's response): 24 s on 16 vCPUs (AMD EPYC).", "phono3py and FourPhonon, phonon Boltzmann transport with three-phonon scattering and randomly sampled four-phonon processes, after a fit of force constants to given forces (21 atoms, 325 three-phonon q-points): 3.8 min on 16 vCPUs (AMD EPYC).", "Together these used 5.6 vCPU-hours."]}}